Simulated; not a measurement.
{"formula": "SrLaZn2Si2", "space_group": "P-3m1", "property": "surface energy and work function", "of": {"face": "(0 0 0 1)", "terminations": ["ZnSi, with La at 2.14 Å beneath it as cut", "Sr, with ZnSi at 2.35 Å beneath it as cut"]}, "method": {"name": "r²SCAN on a slab", "program": "dft", "known_error": "In our r²SCAN tests, work functions were 0.2 eV too low on average and up to 0.7 (37 faces of 16 crystals), and five elements' mean surface energies within 21% of measurement; compounds' are untested."}, "notes": ["The surface stress is rough: in our test on one face of a metal, it went from 0.8 to 1.9 N/m with the mesh and the thickness.", "The cut breaks 19.3 Sr–Si (3.37 Å) and 19.3 Sr–Zn (3.40 Å) bonds per nm², for the two new faces together.", "The slab's two sides differ, so its energy and stress are their means, and any pair of numbers is in the order of the terminations.", "The slab is bare and stoichiometric. A learned potential (PET-OMat) chose its cut and starting positions, from which r²SCAN relaxed it, with its middle held. A reconstruction may have been missed, and no other thickness was tried."], "structure": {"cell": {"a": 4.232, "c": 8.968}, "sites": [["Sr", "1a", 0, 0, 0], ["La", "1b", 0, 0, 0.5], ["Zn", "2d", "1/3", "2/3", 0.2642], ["Si", "2d", "1/3", "2/3", 0.7405]], "relaxed_in": "r²SCAN", "starting_structure": "a calculated one from the Open Quantum Materials Database", "slab": {"atoms": 12, "thickness_A": 17.9, "surface_cell": {"a": 4.23, "b": 4.23, "gamma": 120.0}}}, "values": {"mean_surface_energy_J_per_m2": 1.01, "work_function_eV": [4.23, 3.18], "mean_tensile_surface_stress_averaged_over_directions_N_per_m": -0.6, "outer_atoms_move_out_from_slab_middle_A": [{"Si": -0.32, "Zn": 0.04}, {"Sr": -0.11}]}, "ground_state": {"method": "r²SCAN", "program": "dft", "energy_above_hull_meV_per_atom": 0, "magnetic_order": "none"}, "notes_on_the_results": {"notes": ["Another cut of this face gives 1.1 J/m²."]}, "run_times": {"this_property": ["The learned potential PET-OMat, first guess at the structure, which DFT may not use (6 atoms): 6 s on 4 vCPUs (AMD EPYC).", "The learned potential PET-OMat, screening and relaxations of candidate slabs, 3 runs (at most 112 atoms): from 39 s (1 face) to 2.2 min (13 faces) on 16 vCPUs (Intel Xeon), summing to 3.6 min.", "r²SCAN relaxation in a fixed cell, 6 runs (cell with vacuum): from 20 s (12 atoms, 81 k-points, 7 steps) to 2.4 min (30 atoms, 36 k-points, 6 steps) on 16 vCPUs (Intel Xeon), summing to 8.2 min.", "r²SCAN single point, 4 runs: from 24 s (6 atoms, 1,352 k-points) to 1.8 min (6 atoms, 1,560 k-points) on 4 vCPUs (Intel Xeon), summing to 4.5 min.", "r²SCAN single point, 8 runs: from 28 s (12 atoms, 832 k-points) to 2.7 min (60 atoms, 39 k-points, cell with vacuum) on 16 vCPUs (Intel Xeon), summing to 10 min.", "Together these used 6.2 vCPU-hours.", "These runs were for 6 cuts of its faces together."]}}